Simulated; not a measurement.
{"formula": "Zn4Ga4Al3", "space_group": "P-1", "property": "Bader charges", "method": {"name": "r²SCAN, with Bader's analysis of the density", "program": "our DFT code", "known_error": "In our tests on over 100 crystals, our DFT code's and VASP's mean charges of an element differed by 0.01 e in the median, and by about 0.3 e at most, in perchlorates, where our DFT code's match a calculation with all the electrons."}, "notes": ["Sites are numbered by element in the order of the structure's list, and are given only where an element's atoms differ by 0.05 e or more.", "A Bader charge is not an oxidation state: in a salt it's usually smaller, and in an alloy it also counts how the atoms share the space.", "Our own script averages the atoms' charges, and gives any maximum of the density on a bond between two like atoms of a non-metal or metalloid to those atoms.", "Electrons between the atoms, as in an electride, count as an atom's unless the density has a maximum there.", "The remaining notes are on the crystal's structure and ground state.", "The crystal's structure is within 0.1 Å of space group C2/m."], "caution": "The crystal's structure or ground state is in some doubt; see the notes after the results.", "values": {"mean_charges_e": {"Zn": -0.26, "Ga": -0.22, "Al": 0.63}, "charges_of_unlike_sites_e": {"Zn1": -0.38, "Zn2": -0.14, "Ga1": -0.09, "Ga2": -0.34}, "mean_basin_volumes_Å3": {"Zn": 16.9, "Ga": 18.4, "Al": 13.4}}, "structure": {"cell": {"a": 2.814, "b": 7.348, "c": 9.295, "alpha": 105.74, "beta": 90.15, "gamma": 100.5}, "sites": [["Zn", "2i", 0.3413, 0.657, 0.9288], ["Zn", "2i", 0.4069, 0.8137, 0.4419], ["Ga", "2i", 0.2616, 0.5292, 0.6355], ["Ga", "2i", 0.4618, 0.9197, 0.7306], ["Al", "1a", 0, 0, 0], ["Al", "2i", 0.1307, 0.2722, 0.8155]], "relaxed_in": "r²SCAN", "starting_structure": "a calculated one from the Alexandria database"}, "ground_state": {"method": "r²SCAN", "program": "our DFT code", "energy_above_hull_meV_per_atom": 78, "magnetic_order": "none"}, "notes_on_the_results": {"notes": ["The remaining notes are on the crystal's structure and ground state.", "The crystal's relaxation moved far from the starting structure."]}, "run_times": {"this_property": ["Our DFT code, r²SCAN single point with Bader charges (11 atoms, 528 k-points): 26 s on 16 vCPUs (AMD EPYC)."]}}